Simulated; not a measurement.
{"formula": "AgBr", "space_group": "Fm-3m", "property": "the elastic constants, and the bulk, shear and Young's moduli", "method": {"name": "small strains, starting from the crystal as relaxed in revTPSS", "program": "VASP 6.6.1", "run_in": "revTPSS", "as_run": ["VASP strained the relaxed crystal, in revTPSS."], "in_general": "The cell is strained slightly along each independent direction, its atoms are relaxed, and the elastic constants are read from the stresses, in the ground state's own method and magnetic order. The moduli are Hill's means for a dense polycrystal at 0 K. They say how a perfect crystal gives at first, and nothing of when it yields or breaks. Our DFT code, VASP or ABINIT gives the forces and stresses, and our own scripts fit the constants to them. Outside our DFT code they also relax the atoms, and they correct VASP's stress for its cutoff."}, "notes": ["VASP strained the relaxed crystal, in revTPSS."], "caution": "Some of these results are doubtful; see the notes after them.", "values": {"bulk_modulus_in_GPa": 45, "shear_modulus_in_GPa": 8, "Young's_modulus_in_GPa": 23}, "structure": {"cell": {"a": 5.748}, "sites": [["Ag", "4a", 0, 0, 0], ["Br", "4b", 0.5, 0.5, 0.5]], "relaxed_in": "revTPSS", "starting_structure": "a measured one from the Crystallography Open Database"}, "notes_on_the_results": {"notes": ["Elastic constants in GPa (atoms relaxed under strains of about 1%): C₁₁ = 69.4, C₁₂ = 33.5, C₄₄ = 4.5.", "A polycrystal, by Hill's mean: bulk modulus 45.5 GPa, shear modulus 8.2 GPa, Young's modulus 23.1 GPa, Poisson's ratio 0.42. The crystal is so anisotropic that the mean is only a rough guide, since Reuss's and Voigt's bounds put the shear modulus between 6.4 and 9.9 GPa."]}, "run_times": {"this_calculation": ["The learned potential PET-OMat, finite-difference Hessian to precondition DFT's relaxation, 2 runs (2 atoms): 1 s each on 4 vCPUs (AMD EPYC).", "VASP, revTPSS relaxation in a fixed cell for the elastic constants, 2 runs (2 atoms, 10×10×10 k-mesh, 1 step): 36 to 83 s each on 16 vCPUs (AMD EPYC).", "Together these used 32 vCPU-minutes."]}}